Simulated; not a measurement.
{"formula": "TiPt8", "space_group": "I4/mmm", "property": "surface energy and work function", "of": {"face": "(1 0 0)", "termination": "3 Pt, with TiPt2 at 1.38 Å beneath it as cut"}, "method": {"name": "r²SCAN on a slab", "program": "dft", "known_error": "In our r²SCAN tests, work functions were 0.2 eV too low on average and up to 0.7 (37 faces of 16 crystals), and five elements' mean surface energies within 21% of measurement; compounds' are untested."}, "notes": ["The surface stress is rough: in our test on one face of a metal, it went from 0.8 to 1.9 N/m with the mesh and the thickness.", "The cut breaks 49.0 Pt–Pt (2.76 to 2.86 Å) and 6.1 Ti–Pt (2.74 Å) bonds per nm², for the two new faces together.", "The slab is bare and stoichiometric. A learned potential (PET-OMat) chose its cut and starting positions, from which r²SCAN relaxed it. A reconstruction may have been missed, and no other thickness was tried.", "The values leave out spin–orbit coupling."], "values": {"surface_energy_J_per_m2": 2.3, "work_function_eV": 5.26, "tensile_surface_stress_averaged_over_directions_N_per_m": 3.0, "outer_atoms_move_out_from_slab_middle_A": {"Pt": {"least": -0.16, "greatest": -0.04}}}, "structure": {"cell": {"a": 8.346, "c": 3.915}, "sites": [["Ti", "2a", 0, 0, 0], ["Pt", "8h", 0.3382, 0.3382, 0], ["Pt", "8i", 0.3289, 0, 0]], "relaxed_in": "r²SCAN", "starting_structure": "a measured one from the Crystallography Open Database", "slab": {"atoms": 27, "thickness_A": 12.5, "surface_cell": {"a": 3.92, "b": 8.35, "gamma": 90.0}}}, "ground_state": {"method": "r²SCAN", "program": "dft", "energy_above_hull_meV_per_atom": 0, "magnetic_order": "none"}, "run_times": {"this_property": ["The learned potential PET-OMat, first guess at the structure, which DFT may not use (9 atoms): 7 s on 4 vCPUs (Intel Xeon).", "The learned potential PET-OMat, screening and relaxations of candidate slabs, 3 runs (at most 112 atoms): from 39 s (1 face) to 1.8 min (12 faces) on 16 vCPUs, summing to 3.1 min.", "r²SCAN relaxation in a fixed cell, 3 runs (cell with vacuum): from 90 s (27 atoms, 50 k-points, 5 steps) to 5.7 min (45 atoms, 25 k-points, 4 steps) on 16 vCPUs (AMD EPYC), summing to 8.8 min.", "r²SCAN single point, 3 runs (cell with vacuum): from 60 s (27 atoms, 98 k-points) to 1.9 min (27 atoms, 126 k-points) on 16 vCPUs (AMD EPYC), summing to 4.0 min.", "r²SCAN single point, 3 runs (9 atoms): from 59 s (1,421 k-points) to 2.6 min (1,568 k-points) on 4 vCPUs (AMD EPYC), summing to 5.0 min.", "Together these used 4.6 vCPU-hours.", "These runs were for 3 cuts of its faces together."]}}